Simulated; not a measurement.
{"formula": "SrMg2N2", "space_group": "P-3m1", "property": "relaxed structure and formation energy", "method": {"name": "r²SCAN", "program": "dft", "known_error": "On compounds other than oxides and halides in our tests, it missed measured formation enthalpies by 0.06 eV per atom and volumes by 1.6% on average. Its competing phases and elements may have used one too. Put on one zero, their energies agreed within 0.13 meV per atom in nine of ten, but about one magnetic run in fifty ended in another state."}, "notes": ["A learned potential took the relaxation's first steps, and DFT finished it. No distortion of lower symmetry was looked for, except any that an order of spins or orbitals brings, so the crystal may be unstable against one.", "The hull is built from a list of measured and predicted phases of these elements, in the same method. Most of those were relaxed by a learned potential and then loosely by DFT, which in a few left the potential's cell as it was.", "The formation energy is relative to fcc Sr (ferromagnetic in r²SCAN, unlike the real metal; the moments lower that metal by about 8 meV per Sr atom), hcp Mg and N₂ molecules.", "Our list of phases has no other structure of this formula, so none was compared.", "The gap in r²SCAN is typically 20 to 30% too narrow, by our tests."], "values": {"formation_energy_eV_per_atom": -0.872, "energy_above_hull_meV_per_atom": 0, "cohesive_energy_eV_per_atom": 3.83, "band_gap_eV": 2.42, "gap_is_direct": true, "least_direct_gap_eV": 2.42, "density_g_per_cm3": 3.8, "volume_Å3_per_atom": 14.34, "magnetic_order": "none", "dimensions_of_bonding": 3, "is_polar": false, "nearest_neighbours_Å": {"Mg–N": 2.16, "Sr–N": 2.74}, "neighbours": {"Sr": "6 N at 2.74 Å [SrN₆ octahedron, angles 82 to 98°]", "Mg": "4 N (3 at 2.16 and 1 at 2.22 Å) [MgN₄ tetrahedron, angles 105 to 113°]", "N": "4 Mg (3 at 2.16 and 1 at 2.22 Å) and 3 Sr at 2.74 Å"}, "shortest_distances_of_other_pairs_Å": {"Mg–Mg": 2.66, "Sr–Mg": 3.14, "Sr–Sr": 3.61}, "lowest_mixture_of_other_formulas": [{"formula": "Mg3N2", "space_group": "Ia-3", "share_of_atoms": 0.667, "formation_energy_eV_per_atom": -0.922, "structure_is_from": "the Materials Project"}, {"formula": "Sr2N", "space_group": "R-3m", "share_of_atoms": 0.2, "formation_energy_eV_per_atom": -0.683, "structure_is_from": "the Materials Project"}, {"formula": "SrN", "space_group": "C2/m", "share_of_atoms": 0.133, "formation_energy_eV_per_atom": -0.679, "structure_is_from": "the Materials Project"}], "energy_above_that_mixture_meV_per_atom": -30}, "structure": {"cell": {"a": 3.612, "c": 6.346}, "sites": [["Sr", "1a", 0, 0, 0], ["Mg", "2d", "1/3", "2/3", 0.3694], ["N", "2d", "1/3", "2/3", 0.7195]], "relaxed_in": "r²SCAN", "before_relaxation": {"source": "a calculated one from the Materials Project", "space_group": "P-3m1", "cell": {"a": 3.644, "c": 6.4}, "sites": [["Sr", "1a", 0, 0, 0], ["Mg", "2d", "1/3", "2/3", 0.3686], ["N", "2d", "1/3", "2/3", 0.7205]]}}, "notes_on_the_results": {"notes": ["Through its 6 N, Sr shares edges with 6 Sr and 6 Mg, and corners with 12 Mg. Through its 4 N, Mg shares edges with 3 Sr and 3 Mg, and corners with 6 Sr and 6 Mg (Mg–N–Mg 113°).", "The relaxed crystal is itself among the listed phases, one from the Materials Project, and the Materials Project or the COD lists a sample in its space group.", "No moments survive from a start with parallel spins.", "The band gap is direct, at Γ."]}, "run_times": {"relaxation_and_ground_state": ["r²SCAN single point, 2 runs (5 atoms): 3 s (600 k-points) and 4 s (196 k-points, spin-polarised) on 4 vCPUs.", "r²SCAN relaxation (5 atoms, 196 k-points, 5 steps): 11 s on 4 vCPUs (AMD EPYC 7R13).", "r²SCAN single point with band energies, 2 runs (5 atoms, 196 k-points): 4 s (bands at 117 k-points) and 4 s (bands at 11 k-points) on 4 vCPUs.", "Together these used 1.7 vCPU-minutes."]}}